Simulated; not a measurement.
{"material": "amorphous Hf₆₀Zr₂₈Si₁₂ oxide", "nominal_atomic_percent": {"Hf": 20.0, "O": 66.67, "Si": 4.0, "Zr": 9.33}, "how_its_cells_were_made": "The learned potential PET-MAD-S 1.6 cooled 6 melts of about 100 atoms (starting temperature 4300 to 4500 K) at 94 to 98 K/ps, with its pressure corrected to DFT's, to 45% of their starting temperature, and then to 300 K in a few ps. VASP, in r²SCAN+rVV10 without spin, then relaxed each glass's atoms and volume at 0 K. Springs kept the hot anions from pairing. So fast a quench leaves more disorder than a real glass has, and the composition may really crystallise or unmix.", "cell": "Number 4 of 6. One cell's values scatter about the glass's.", "atoms_in_the_cell": {"Hf": 20, "O": 66, "Si": 4, "Zr": 9}, "structure": {"method": "A learned potential's quench, last relaxed in r²SCAN+rVV10 by our DFT code.", "cubic_cell_side_angstrom": 10.737, "positions_angstrom": {"Hf": [[4.95, 3.16, 8.86], [1.33, 6.43, 7.97], [3.76, 6.84, 2.57], [3.99, 9.36, 10.3], [3.84, 6.66, 5.78], [5.62, 10.59, 6.92], [9.38, 5.22, 8.92], [7.62, 1.77, 2.85], [7.14, 5.47, 3.5], [8.78, 7.25, 6.45], [5.06, 2.73, 5.51], [2.15, 1.23, 5.33], [6.92, 0.9, 10.3], [9.39, 7.77, 2.83], [2.28, 9.73, 7.63], [9.86, 3.79, 2.14], [2.21, 1.78, 0.59], [10.04, 0.77, 10.44], [1.68, 9.45, 2.21], [9.92, 0.07, 4.82]], "O": [[3.24, 2.63, 9.76], [2.28, 7.91, 3.59], [3.67, 0.27, 0.75], [2.44, 6.52, 9.94], [0.84, 0.17, 1.0], [7.65, 10.7, 7.89], [5.76, 1.34, 8.62], [0.87, 8.28, 7.38], [8.77, 3.16, 3.9], [10.59, 6.77, 9.53], [6.04, 4.43, 4.95], [0.41, 4.29, 3.78], [6.31, 1.07, 1.43], [5.57, 9.82, 3.24], [2.17, 9.41, 9.57], [0.37, 1.61, 4.3], [1.14, 10.18, 5.67], [10.16, 6.11, 7.19], [6.04, 9.77, 10.31], [4.74, 4.99, 9.86], [2.65, 0.11, 3.33], [9.26, 3.71, 7.37], [3.47, 5.44, 4.06], [10.0, 7.33, 4.82], [9.33, 1.51, 6.15], [10.24, 10.52, 8.62], [6.35, 9.14, 5.75], [8.14, 8.14, 1.34], [6.56, 1.51, 6.12], [3.81, 3.25, 7.2], [10.05, 4.75, 0.33], [0.79, 1.97, 9.77], [1.78, 6.27, 5.96], [3.51, 2.6, 1.93], [3.48, 6.23, 7.84], [1.24, 2.98, 6.24], [9.04, 5.79, 2.74], [8.36, 0.16, 3.66], [6.44, 3.76, 7.35], [8.01, 5.6, 5.42], [2.13, 0.97, 7.43], [6.4, 3.09, 10.34], [3.26, 8.4, 1.3], [8.51, 8.33, 8.42], [7.35, 4.0, 2.05], [2.45, 5.53, 1.69], [0.32, 7.69, 1.57], [4.29, 9.81, 8.23], [8.46, 10.24, 10.57], [7.44, 7.72, 3.84], [10.73, 9.37, 3.47], [5.76, 2.03, 3.69], [8.56, 1.92, 9.46], [3.17, 8.5, 6.15], [4.95, 7.5, 4.18], [3.26, 2.72, 4.48], [7.75, 5.89, 7.76], [7.75, 6.05, 10.27], [4.19, 0.68, 5.76], [9.14, 1.97, 1.39], [4.95, 7.51, 9.91], [5.64, 6.32, 6.57], [5.65, 6.01, 2.04], [1.01, 3.1, 1.62], [0.84, 4.54, 8.66], [9.28, 9.39, 6.3]], "Si": [[6.12, 8.66, 4.21], [3.97, 6.34, 9.39], [9.02, 9.8, 7.88], [6.78, 5.2, 6.53]], "Zr": [[2.35, 3.95, 3.09], [4.54, 0.78, 2.65], [7.49, 8.33, 10.31], [6.46, 4.9, 0.45], [10.2, 3.35, 5.43], [7.97, 2.12, 7.51], [1.82, 2.83, 8.2], [1.12, 8.12, 5.22], [0.82, 6.15, 0.44]]}}, "density": {"method": "The volume that VASP's r²SCAN+rVV10 gave after the learned potential's quench.", "known_error": "It was 4% from the measured density (root mean square) in 45 oxide glasses and dense films.", "g_per_cm3": 7.46}, "thermal_conductivity": {"method": "Calculated by the harmonic theory of Allen and Feldman, in r²SCAN+rVV10 without spin, by our plane-wave PAW DFT code. That relaxed the cell's atoms again at its volume, to 0.003 eV/Å, and found its force constants by perturbation theory, at 500 eV and Γ. They were interpolated to 4×4×4 wavevectors, with the long-ranged forces of the Born charges. A mode's diffusivity sums its couplings to the others by the heat flux, and we gave that sum's delta function a Gaussian's standard deviation of 1.2 meV, which is four spacings of the lower half of the modes. The modes have Bose–Einstein statistics, and the structure is frozen at every temperature. Anharmonicity, the long free paths of sound waves, any electrons' heat and a film's interfaces are left out.", "known_error": "It usually reads low, and it failed its check on films. For about 55 bulk oxide glasses at room temperature, it gave a median 0.8 of the measured value, and 0.65 to 1.1 for eight in ten. About a quarter of those were measured as diffusivities, which we multiplied by our own heat capacities. For 19 oxide and nitride films the median was 0.8 too, but that range was 0.5 to 1.6, and it predicted the changes between one laboratory's films no better than assuming none. In–Zn and In–Ga–Zn oxides read 0.45 to 0.75, and no oxide of Hf or Zr could be checked. Other temperatures are nearly unchecked, and the cold values can be much lower still, as Si₃N₄'s was at 100 K.", "at_300_k_w_per_m_k": 0.813, "along_x_y_and_z_at_300_k_w_per_m_k": [0.843, 0.745, 0.851], "by_temperature_w_per_m_k": {"100 K": 0.391, "150 K": 0.548, "200 K": 0.665, "250 K": 0.751, "300 K": 0.813, "400 K": 0.891, "500 K": 0.935, "600 K": 0.961}}, "dielectric_response": {"method": "Perturbation theory in r²SCAN+rVV10 by our DFT code, on a shifted 2×2×2 mesh, with the ions' part from the harmonic modes at Γ. One soft mode can dominate that part in a cell.", "known_error": "These weren't themselves checked against measurements. In 356 oxide cells both constants were a median 2% above those of a method in VASP, whose static constant erred by about 25% against measured oxides. That one was 1.6 to 1.8 times too high for five of nine films with much La or Zr, and only 0.4 to 0.6 of the four highest measured constants, those of Nb₂O₅, SrTa₂O₆, LaLuO₃ and a bismuth borate.", "electronic_dielectric_constant": 4.17, "static_dielectric_constant": 16.9, "mean_born_charges_e": {"Hf": 5.02, "O": -2.43, "Si": 3.66, "Zr": 5.03}}, "run_times": ["r²SCAN+rVV10 relaxation, perturbation theory with a field and Allen–Feldman sums in our DFT code (99 atoms): 739 s on 16 vCPUs (AMD EPYC)."]}